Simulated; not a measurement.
{"series": "Hf0.5Zr0.5O2 with 1 Be on cation sites and 1 anion vacancy, in a cell of 32 formula units, as a (001) film", "what_changes": "the strain", "about": "These values are gathered from the members' own records, and the series may have further members that aren't given here. A pair of members is compared in the methods that have both. The methods disagree on it if two put it in opposite orders, each by more than any stated margin, and it's otherwise too close to tell if one is within that margin. Signs are counted likewise. A percentage is null where the mean size is within the margin. Agreement between methods doesn't show that they're right.", "quantities": [{"quantity": "the monoclinic (P2₁/c) phase's energy over that of the polar phase in the film's named orientation, in meV per formula unit", "methods_and_checks": ["DFT, from structures that the learned potential PET-MAD proposed. Each semilocal functional has its own relaxations, and any other method is a single point on those of r²SCAN+rVV10. A film is a bulk cell, strained from its own composition's stress-free polar phase. This phase takes its lowest orientation on that plane in r²SCAN+rVV10, while the polar one that it's set against isn't turned. The other methods mostly keep that orientation, which needn't be their lowest. The nearest checks against measurements follow, for r²SCAN+rVV10. The tetragonal phase's energy over the monoclinic's at 0 K, against the heats of that change in hot HfO2 and ZrO2: 28% too high on 2 values (mark 30%); the change is 98% off. This missed our marks. Whether the dopants with which one lab found a high remanent polarisation (Y, La, Sr, Ba, Nd, Sm and Er) favour polar over monoclinic HfO2, at 6.25%, more than those with a low one (Al, Ga, In, Mg, Co and Ni): 42 of 42 pairs go the right way. This met our marks. The order within either group wasn't tested. Which way HfO2's phases move with more Y, Sr, Ba, Mg or Ce, against experiment: 5 of 6 go the right way. This met our marks. The wrong one is Mg's."], "members": [{"member": "-2%", "r²SCAN+rVV10": -34.2, "r²SCAN": -47.8, "PBEsol": -48.1, "LDA": -36.5, "HSE06": -52.3}, {"member": "0%", "r²SCAN+rVV10": -36.2, "r²SCAN": -48.4, "PBEsol": -51.2, "LDA": -41.2, "HSE06": -55.1}, {"member": "2%", "r²SCAN+rVV10": -71.2, "r²SCAN": -86.0, "PBEsol": -86.1, "LDA": -76.3, "HSE06": -93.4}], "agreement": {"margin": 2.0, "all methods": {"on_each_member's_sign": {"agree": 3, "disagree": 0}, "on_each_pair's_order": {"agree": 2, "disagree": 0, "too_close_to_tell": 1}}, "r²SCAN against r²SCAN+rVV10": {"on_each_member's_sign": {"agree": 3, "disagree": 0}, "on_each_pair's_order": {"agree": 2, "disagree": 0, "too_close_to_tell": 1}, "mean_difference": -13.5, "mean_absolute_difference_as_percent_of_the_mean_size": 28.7, "mean_absolute_difference_in_changes_between_members_as_percent_of_their_mean_size": 7.0}, "PBEsol against r²SCAN+rVV10": {"on_each_member's_sign": {"agree": 3, "disagree": 0}, "on_each_pair's_order": {"agree": 2, "disagree": 0, "too_close_to_tell": 1}, "mean_difference": -14.6, "mean_absolute_difference_as_percent_of_the_mean_size": 30.9, "mean_absolute_difference_in_changes_between_members_as_percent_of_their_mean_size": 3.0}, "LDA against r²SCAN+rVV10": {"on_each_member's_sign": {"agree": 3, "disagree": 0}, "on_each_pair's_order": {"agree": 2, "disagree": 0, "too_close_to_tell": 1}, "mean_difference": -4.13, "mean_absolute_difference_as_percent_of_the_mean_size": 8.8, "mean_absolute_difference_in_changes_between_members_as_percent_of_their_mean_size": 7.6}, "HSE06 against r²SCAN+rVV10": {"on_each_member's_sign": {"agree": 3, "disagree": 0}, "on_each_pair's_order": {"agree": 2, "disagree": 0, "too_close_to_tell": 1}, "mean_difference": -19.7, "mean_absolute_difference_as_percent_of_the_mean_size": 41.8, "mean_absolute_difference_in_changes_between_members_as_percent_of_their_mean_size": 11.1}}}, {"quantity": "the tetragonal (P4₂/nmc) phase's energy over that of the polar phase in the film's named orientation, in meV per formula unit", "methods_and_checks": ["DFT, from structures that the learned potential PET-MAD proposed. Each semilocal functional has its own relaxations, and any other method is a single point on those of r²SCAN+rVV10. A film is a bulk cell, strained from its own composition's stress-free polar phase. This phase takes its lowest orientation on that plane in r²SCAN+rVV10, while the polar one that it's set against isn't turned. The other methods mostly keep that orientation, which needn't be their lowest. The nearest checks against measurements follow, for r²SCAN+rVV10. The tetragonal phase's energy over the monoclinic's at 0 K, against the heats of that change in hot HfO2 and ZrO2: 28% too high on 2 values (mark 30%); the change is 98% off. This missed our marks. Whether the dopants with which one lab found a high remanent polarisation (Y, La, Sr, Ba, Nd, Sm and Er) favour polar over monoclinic HfO2, at 6.25%, more than those with a low one (Al, Ga, In, Mg, Co and Ni): 42 of 42 pairs go the right way. This met our marks. The order within either group wasn't tested. Which way HfO2's phases move with more Y, Sr, Ba, Mg or Ce, against experiment: 5 of 6 go the right way. This met our marks. The wrong one is Mg's."], "members": [{"member": "-2%", "r²SCAN+rVV10": 13.3, "r²SCAN": 18.1, "PBEsol": 9.8, "LDA": -5.3, "HSE06": 13.7}, {"member": "0%", "note": "Its own record lists a doubt. The cell that is listed as tetragonal is so only on average. It has distorted with the cell's own period, and only 52% of the Hf and Zr that could have eight bonds keep them. An undistorted tetragonal phase would lie higher.", "r²SCAN+rVV10": 20.3, "r²SCAN": 22.2, "PBEsol": 18.0, "LDA": 12.0, "HSE06": 21.8}, {"member": "2%", "note": "Its own record lists a doubt. The cell that is listed as tetragonal is so only on average. It has distorted with the cell's own period, and only 29% of the Hf and Zr that could have eight bonds keep them. An undistorted tetragonal phase would lie higher.", "r²SCAN+rVV10": 18.2, "r²SCAN": -21.4, "PBEsol": -26.5, "LDA": 17.5, "HSE06": 16.4}], "agreement": {"margin": 2.0, "all methods": {"on_each_member's_sign": {"agree": 1, "disagree": 2}, "on_each_pair's_order": {"agree": 1, "disagree": 2}}, "r²SCAN against r²SCAN+rVV10": {"on_each_member's_sign": {"agree": 2, "disagree": 1}, "on_each_pair's_order": {"agree": 2, "disagree": 1}, "mean_difference": -11.0, "mean_absolute_difference_as_percent_of_the_mean_size": 89.4, "mean_absolute_difference_in_changes_between_members_as_percent_of_their_mean_size": 634.3}, "PBEsol against r²SCAN+rVV10": {"on_each_member's_sign": {"agree": 2, "disagree": 1}, "on_each_pair's_order": {"agree": 2, "disagree": 1}, "mean_difference": -16.8, "mean_absolute_difference_as_percent_of_the_mean_size": 97.5, "mean_absolute_difference_in_changes_between_members_as_percent_of_their_mean_size": 605.7}, "LDA against r²SCAN+rVV10": {"on_each_member's_sign": {"agree": 2, "disagree": 1}, "on_each_pair's_order": {"agree": 2, "disagree": 1}, "mean_difference": -9.2, "mean_absolute_difference_as_percent_of_the_mean_size": 53.3, "mean_absolute_difference_in_changes_between_members_as_percent_of_their_mean_size": 255.7}, "HSE06 against r²SCAN+rVV10": {"on_each_member's_sign": {"agree": 3, "disagree": 0}, "on_each_pair's_order": {"agree": 3, "disagree": 0}, "mean_difference": 0.0333, "mean_absolute_difference_as_percent_of_the_mean_size": 7.1, "mean_absolute_difference_in_changes_between_members_as_percent_of_their_mean_size": 47.1}}}, {"quantity": "the best-oriented polar phase's energy over that of the polar phase in the film's named orientation, in meV per formula unit", "methods_and_checks": ["DFT, from structures that the learned potential PET-MAD proposed. Each semilocal functional has its own relaxations, and any other method is a single point on those of r²SCAN+rVV10. A film is a bulk cell, strained from its own composition's stress-free polar phase. This phase takes its lowest orientation on that plane in r²SCAN+rVV10, while the polar one that it's set against isn't turned. The other methods mostly keep that orientation, which needn't be their lowest. The nearest checks against measurements follow, for r²SCAN+rVV10. The tetragonal phase's energy over the monoclinic's at 0 K, against the heats of that change in hot HfO2 and ZrO2: 28% too high on 2 values (mark 30%); the change is 98% off. This missed our marks. Whether the dopants with which one lab found a high remanent polarisation (Y, La, Sr, Ba, Nd, Sm and Er) favour polar over monoclinic HfO2, at 6.25%, more than those with a low one (Al, Ga, In, Mg, Co and Ni): 42 of 42 pairs go the right way. This met our marks. The order within either group wasn't tested. Which way HfO2's phases move with more Y, Sr, Ba, Mg or Ce, against experiment: 5 of 6 go the right way. This met our marks. The wrong one is Mg's."], "members": [{"member": "-2%", "r²SCAN+rVV10": -25.1, "r²SCAN": -23.9, "PBEsol": -23.7, "LDA": -25.2, "HSE06": -28.8}, {"member": "0%", "r²SCAN+rVV10": 0.0, "r²SCAN": 0.0, "PBEsol": 0.0, "LDA": 0.0, "HSE06": 0.0}, {"member": "2%", "r²SCAN+rVV10": -16.0, "r²SCAN": -15.9, "PBEsol": -14.8, "LDA": -14.6, "HSE06": -14.8}], "agreement": {"margin": 2.0, "all methods": {"on_each_member's_sign": {"agree": 2, "disagree": 0, "too_close_to_tell": 1}, "on_each_pair's_order": {"agree": 3, "disagree": 0}}, "r²SCAN against r²SCAN+rVV10": {"on_each_member's_sign": {"agree": 2, "disagree": 0, "too_close_to_tell": 1}, "on_each_pair's_order": {"agree": 3, "disagree": 0}, "mean_difference": 0.433, "mean_absolute_difference_as_percent_of_the_mean_size": 3.2, "mean_absolute_difference_in_changes_between_members_as_percent_of_their_mean_size": 4.8}, "PBEsol against r²SCAN+rVV10": {"on_each_member's_sign": {"agree": 2, "disagree": 0, "too_close_to_tell": 1}, "on_each_pair's_order": {"agree": 3, "disagree": 0}, "mean_difference": 0.867, "mean_absolute_difference_as_percent_of_the_mean_size": 6.3, "mean_absolute_difference_in_changes_between_members_as_percent_of_their_mean_size": 5.6}, "LDA against r²SCAN+rVV10": {"on_each_member's_sign": {"agree": 2, "disagree": 0, "too_close_to_tell": 1}, "on_each_pair's_order": {"agree": 3, "disagree": 0}, "mean_difference": 0.433, "mean_absolute_difference_as_percent_of_the_mean_size": 3.6, "mean_absolute_difference_in_changes_between_members_as_percent_of_their_mean_size": 6.0}, "HSE06 against r²SCAN+rVV10": {"on_each_member's_sign": {"agree": 2, "disagree": 0, "too_close_to_tell": 1}, "on_each_pair's_order": {"agree": 3, "disagree": 0}, "mean_difference": -0.833, "mean_absolute_difference_as_percent_of_the_mean_size": 11.9, "mean_absolute_difference_in_changes_between_members_as_percent_of_their_mean_size": 19.5}}}, {"quantity": "the polar phase's gap, in eV", "methods_and_checks": ["DFT, from structures that the learned potential PET-MAD proposed. Each semilocal functional has its own relaxations, and any other method is a single point on those of r²SCAN+rVV10. A film is a bulk cell, strained from its own composition's stress-free polar phase. The gap counts a defect's level. The nearest checks against measurements follow. The HSE06 gap, against a film of Hf0.5Zr0.5O2: 6% too high on 1 value (mark 10%). This met our marks."], "members": [{"member": "-2%", "r²SCAN+rVV10": 4.31, "r²SCAN": 4.36, "PBEsol": 3.86, "LDA": 3.83, "HSE06": 5.48}, {"member": "0%", "r²SCAN+rVV10": 4.26, "r²SCAN": 4.32, "PBEsol": 3.84, "LDA": 3.8, "HSE06": 5.44}, {"member": "2%", "r²SCAN+rVV10": 4.17, "r²SCAN": 4.25, "PBEsol": 3.78, "LDA": 3.72, "HSE06": 5.35}], "agreement": {"margin": 0.03, "all methods": {"on_each_member's_sign": {"agree": 3, "disagree": 0}, "on_each_pair's_order": {"agree": 2, "disagree": 0, "too_close_to_tell": 1}}, "r²SCAN against r²SCAN+rVV10": {"on_each_member's_sign": {"agree": 3, "disagree": 0}, "on_each_pair's_order": {"agree": 3, "disagree": 0}, "mean_difference": 0.0633, "mean_absolute_difference_as_percent_of_the_mean_size": 1.5, "mean_absolute_difference_in_changes_between_members_as_percent_of_their_mean_size": 21.4}, "PBEsol against r²SCAN+rVV10": {"on_each_member's_sign": {"agree": 3, "disagree": 0}, "on_each_pair's_order": {"agree": 2, "disagree": 0, "too_close_to_tell": 1}, "mean_difference": -0.42, "mean_absolute_difference_as_percent_of_the_mean_size": 9.9, "mean_absolute_difference_in_changes_between_members_as_percent_of_their_mean_size": 42.9}, "LDA against r²SCAN+rVV10": {"on_each_member's_sign": {"agree": 3, "disagree": 0}, "on_each_pair's_order": {"agree": 2, "disagree": 0, "too_close_to_tell": 1}, "mean_difference": -0.463, "mean_absolute_difference_as_percent_of_the_mean_size": 10.9, "mean_absolute_difference_in_changes_between_members_as_percent_of_their_mean_size": 21.4}, "HSE06 against r²SCAN+rVV10": {"on_each_member's_sign": {"agree": 3, "disagree": 0}, "on_each_pair's_order": {"agree": 3, "disagree": 0}, "mean_difference": 1.18, "mean_absolute_difference_as_percent_of_the_mean_size": 27.7, "mean_absolute_difference_in_changes_between_members_as_percent_of_their_mean_size": 7.1}}}, {"quantity": "the barrier to uniform reversal by the tetragonal structure, in meV per formula unit", "methods_and_checks": ["DFT, from structures that the learned potential PET-MAD proposed. Each semilocal functional has its own relaxations, and any other method is a single point on those of r²SCAN+rVV10. A film is a bulk cell, strained from its own composition's stress-free polar phase. A barrier is its top over the starting state, so it leaves out the larger climb from any lower structure on the way. Barriers have no measured values. The nearest checks against measurements follow, for r²SCAN+rVV10. The steepest slope of a uniform reversal's energy against its polarisation, on the route where it's least, against the coercive fields along c of (111) HfO2 films with Ce, Y or Zr: 7.7 times as large on 5 values (mark 50%). This missed our marks. Films switch by nuclei and moving walls."], "members": [{"member": "-2%", "r²SCAN+rVV10": 43.6, "r²SCAN": 45.1, "PBEsol": 39.1, "LDA": 31.9, "HSE06": 40.7}, {"member": "0%", "r²SCAN+rVV10": 40.7, "r²SCAN": 40.9, "PBEsol": 38.9, "LDA": 36.4, "HSE06": 41.3}, {"member": "2%", "note": "No value, as the reversed state relaxed to a structure nearer to the monoclinic phase."}], "agreement": {"margin": 2.0, "all methods": {"on_each_member's_sign": {"agree": 2, "disagree": 0}, "on_each_pair's_order": {"agree": 0, "disagree": 1}}, "r²SCAN against r²SCAN+rVV10": {"on_each_member's_sign": {"agree": 2, "disagree": 0}, "on_each_pair's_order": {"agree": 1, "disagree": 0}, "mean_difference": 0.85, "mean_absolute_difference_as_percent_of_the_mean_size": 2.0, "mean_absolute_difference_in_changes_between_members_as_percent_of_their_mean_size": 44.8}, "PBEsol against r²SCAN+rVV10": {"on_each_member's_sign": {"agree": 2, "disagree": 0}, "on_each_pair's_order": {"agree": 0, "disagree": 0, "too_close_to_tell": 1}, "mean_difference": -3.15, "mean_absolute_difference_as_percent_of_the_mean_size": 7.5, "mean_absolute_difference_in_changes_between_members_as_percent_of_their_mean_size": 93.1}, "LDA against r²SCAN+rVV10": {"on_each_member's_sign": {"agree": 2, "disagree": 0}, "on_each_pair's_order": {"agree": 0, "disagree": 1}, "mean_difference": -8.0, "mean_absolute_difference_as_percent_of_the_mean_size": 19.0, "mean_absolute_difference_in_changes_between_members_as_percent_of_their_mean_size": 255.2}, "HSE06 against r²SCAN+rVV10": {"on_each_member's_sign": {"agree": 2, "disagree": 0}, "on_each_pair's_order": {"agree": 0, "disagree": 0, "too_close_to_tell": 1}, "mean_difference": -1.15, "mean_absolute_difference_as_percent_of_the_mean_size": 4.2, "mean_absolute_difference_in_changes_between_members_as_percent_of_their_mean_size": 120.7}}}, {"quantity": "the barrier to uniform reversal across the cation planes, in meV per formula unit", "methods_and_checks": ["DFT, from structures that the learned potential PET-MAD proposed. Each semilocal functional has its own relaxations, and any other method is a single point on those of r²SCAN+rVV10. A film is a bulk cell, strained from its own composition's stress-free polar phase. A barrier is its top over the starting state, so it leaves out the larger climb from any lower structure on the way. Barriers have no measured values. The nearest checks against measurements follow, for r²SCAN+rVV10. The steepest slope of a uniform reversal's energy against its polarisation, on the route where it's least, against the coercive fields along c of (111) HfO2 films with Ce, Y or Zr: 7.7 times as large on 5 values (mark 50%). This missed our marks. Films switch by nuclei and moving walls."], "members": [{"member": "-2%", "r²SCAN+rVV10": 121.9, "r²SCAN": 132.7, "PBEsol": 120.5, "LDA": 118.2, "HSE06": 144.6}, {"member": "0%", "r²SCAN+rVV10": 145.8, "r²SCAN": 158.0, "PBEsol": 147.2, "LDA": 144.0, "HSE06": 174.8}, {"member": "2%", "r²SCAN+rVV10": 148.5, "r²SCAN": 165.3, "PBEsol": 148.6, "LDA": 138.1, "HSE06": 182.9}], "agreement": {"margin": 2.0, "all methods": {"on_each_member's_sign": {"agree": 3, "disagree": 0}, "on_each_pair's_order": {"agree": 2, "disagree": 1}}, "r²SCAN against r²SCAN+rVV10": {"on_each_member's_sign": {"agree": 3, "disagree": 0}, "on_each_pair's_order": {"agree": 3, "disagree": 0}, "mean_difference": 13.3, "mean_absolute_difference_as_percent_of_the_mean_size": 9.6, "mean_absolute_difference_in_changes_between_members_as_percent_of_their_mean_size": 22.6}, "PBEsol against r²SCAN+rVV10": {"on_each_member's_sign": {"agree": 3, "disagree": 0}, "on_each_pair's_order": {"agree": 2, "disagree": 0, "too_close_to_tell": 1}, "mean_difference": 0.0333, "mean_absolute_difference_as_percent_of_the_mean_size": 0.7, "mean_absolute_difference_in_changes_between_members_as_percent_of_their_mean_size": 10.5}, "LDA against r²SCAN+rVV10": {"on_each_member's_sign": {"agree": 3, "disagree": 0}, "on_each_pair's_order": {"agree": 2, "disagree": 1}, "mean_difference": -5.3, "mean_absolute_difference_as_percent_of_the_mean_size": 3.8, "mean_absolute_difference_in_changes_between_members_as_percent_of_their_mean_size": 32.3}, "HSE06 against r²SCAN+rVV10": {"on_each_member's_sign": {"agree": 3, "disagree": 0}, "on_each_pair's_order": {"agree": 3, "disagree": 0}, "mean_difference": 28.7, "mean_absolute_difference_as_percent_of_the_mean_size": 20.7, "mean_absolute_difference_in_changes_between_members_as_percent_of_their_mean_size": 44.0}}}, {"quantity": "the barrier on the lowest free path found, in meV per formula unit", "methods_and_checks": ["DFT, from structures that the learned potential PET-MAD proposed. Each semilocal functional has its own relaxations, and any other method is a single point on those of r²SCAN+rVV10. A film is a bulk cell, strained from its own composition's stress-free polar phase. A barrier is its top over the starting state, so it leaves out the larger climb from any lower structure on the way. On a free path the rows of atoms needn't reverse in step, so its barrier depends on the cell's size. The main method is r²SCAN+rVV10. The other methods have only the saddle that is highest in the main one. Barriers have no measured values. The nearest checks against measurements follow, for r²SCAN+rVV10. The steepest slope of a uniform reversal's energy against its polarisation, on the route where it's least, against the coercive fields along c of (111) HfO2 films with Ce, Y or Zr: 7.7 times as large on 5 values (mark 50%). This missed our marks. Films switch by nuclei and moving walls."], "members": [{"member": "-2%", "r²SCAN+rVV10": 28.2, "r²SCAN": 29.2, "PBEsol": 25.3, "LDA": 20.6, "HSE06": 27.5}, {"member": "0%", "r²SCAN+rVV10": 29.1, "r²SCAN": 28.5, "PBEsol": 27.1, "LDA": 25.8, "HSE06": 29.0}, {"member": "2%", "note": "Not every route had a reversed state to search towards. Its own record lists a doubt. In PET-MAD the free path passes through a structure 70 meV per formula unit below both polar states. The barrier that is given counts from the start, and the climb out of that structure is larger. On the free path HSE06 has only a point at the r²SCAN+rVV10 top, and is much lower there. Its own top may lie elsewhere on that path and be higher.", "r²SCAN+rVV10": 15.2, "r²SCAN": 9.4, "PBEsol": 13.8, "LDA": 21.7, "HSE06": 8.9}], "agreement": {"margin": 2.0, "all methods": {"on_each_member's_sign": {"agree": 3, "disagree": 0}, "on_each_pair's_order": {"agree": 1, "disagree": 0, "too_close_to_tell": 2}}, "r²SCAN against r²SCAN+rVV10": {"on_each_member's_sign": {"agree": 3, "disagree": 0}, "on_each_pair's_order": {"agree": 2, "disagree": 0, "too_close_to_tell": 1}, "mean_difference": -1.8, "mean_absolute_difference_as_percent_of_the_mean_size": 10.2, "mean_absolute_difference_in_changes_between_members_as_percent_of_their_mean_size": 48.9}, "PBEsol against r²SCAN+rVV10": {"on_each_member's_sign": {"agree": 3, "disagree": 0}, "on_each_pair's_order": {"agree": 2, "disagree": 0, "too_close_to_tell": 1}, "mean_difference": -2.1, "mean_absolute_difference_as_percent_of_the_mean_size": 8.7, "mean_absolute_difference_in_changes_between_members_as_percent_of_their_mean_size": 10.8}, "LDA against r²SCAN+rVV10": {"on_each_member's_sign": {"agree": 3, "disagree": 0}, "on_each_pair's_order": {"agree": 1, "disagree": 0, "too_close_to_tell": 2}, "mean_difference": -1.47, "mean_absolute_difference_as_percent_of_the_mean_size": 24.0, "mean_absolute_difference_in_changes_between_members_as_percent_of_their_mean_size": 101.4}, "HSE06 against r²SCAN+rVV10": {"on_each_member's_sign": {"agree": 3, "disagree": 0}, "on_each_pair's_order": {"agree": 2, "disagree": 0, "too_close_to_tell": 1}, "mean_difference": -2.37, "mean_absolute_difference_as_percent_of_the_mean_size": 9.8, "mean_absolute_difference_in_changes_between_members_as_percent_of_their_mean_size": 44.6}}}, {"quantity": "the polarisation that reverses by the tetragonal structure, in μC/cm²", "methods_and_checks": ["DFT, from structures that the learned potential PET-MAD proposed. Each semilocal functional has its own relaxations, and any other method is a single point on those of r²SCAN+rVV10. A film is a bulk cell, strained from its own composition's stress-free polar phase. The nearest checks against measurements follow, for r²SCAN+rVV10. The polarisation by the tetragonal route, against spontaneous ones inferred from Y-doped HfO2 films: 12% off on 3 values (mark 20%). This met our marks. That polarisation, against √3 times the remanent one of (111) HfO2 films with Ce, Y or Zr: 2.1 times as large on 5 values (mark 20%); the changes are 46% off; 2 of 2 go the right way. This missed our marks. A remanent value counts only the part of a film that is polar and switches."], "members": [{"member": "-2%", "r²SCAN+rVV10": 50.6, "r²SCAN": 49.5, "PBEsol": 51.1, "LDA": 51.8}, {"member": "0%", "r²SCAN+rVV10": 45.5, "r²SCAN": 43.8, "PBEsol": 46.2, "LDA": 47.8}, {"member": "2%", "note": "No value, as the reversed state relaxed to a structure nearer to the monoclinic phase."}], "agreement": {"margin": 0.3, "all methods": {"on_each_member's_sign": {"agree": 2, "disagree": 0}, "on_each_pair's_order": {"agree": 1, "disagree": 0}}, "r²SCAN against r²SCAN+rVV10": {"on_each_member's_sign": {"agree": 2, "disagree": 0}, "on_each_pair's_order": {"agree": 1, "disagree": 0}, "mean_difference": -1.4, "mean_absolute_difference_as_percent_of_the_mean_size": 2.9, "mean_absolute_difference_in_changes_between_members_as_percent_of_their_mean_size": 11.8}, "PBEsol against r²SCAN+rVV10": {"on_each_member's_sign": {"agree": 2, "disagree": 0}, "on_each_pair's_order": {"agree": 1, "disagree": 0}, "mean_difference": 0.6, "mean_absolute_difference_as_percent_of_the_mean_size": 1.2, "mean_absolute_difference_in_changes_between_members_as_percent_of_their_mean_size": 3.9}, "LDA against r²SCAN+rVV10": {"on_each_member's_sign": {"agree": 2, "disagree": 0}, "on_each_pair's_order": {"agree": 1, "disagree": 0}, "mean_difference": 1.75, "mean_absolute_difference_as_percent_of_the_mean_size": 3.6, "mean_absolute_difference_in_changes_between_members_as_percent_of_their_mean_size": 21.6}}}, {"quantity": "the polarisation that reverses across the cation planes, in μC/cm²", "methods_and_checks": ["DFT, from structures that the learned potential PET-MAD proposed. Each semilocal functional has its own relaxations, and any other method is a single point on those of r²SCAN+rVV10. A film is a bulk cell, strained from its own composition's stress-free polar phase. The nearest checks against measurements follow, for r²SCAN+rVV10. The polarisation by the tetragonal route, against spontaneous ones inferred from Y-doped HfO2 films: 12% off on 3 values (mark 20%). This met our marks. That polarisation, against √3 times the remanent one of (111) HfO2 films with Ce, Y or Zr: 2.1 times as large on 5 values (mark 20%); the changes are 46% off; 2 of 2 go the right way. This missed our marks. A remanent value counts only the part of a film that is polar and switches."], "members": [{"member": "-2%", "r²SCAN+rVV10": 65.0, "r²SCAN": 65.9, "PBEsol": 65.1, "LDA": 65.8}, {"member": "0%", "r²SCAN+rVV10": 71.3, "r²SCAN": 72.4, "PBEsol": 71.0, "LDA": 71.0}, {"member": "2%", "r²SCAN+rVV10": 73.6, "r²SCAN": 75.5, "PBEsol": 73.2, "LDA": 71.8}], "agreement": {"margin": 0.3, "all methods": {"on_each_member's_sign": {"agree": 3, "disagree": 0}, "on_each_pair's_order": {"agree": 3, "disagree": 0}}, "r²SCAN against r²SCAN+rVV10": {"on_each_member's_sign": {"agree": 3, "disagree": 0}, "on_each_pair's_order": {"agree": 3, "disagree": 0}, "mean_difference": 1.3, "mean_absolute_difference_as_percent_of_the_mean_size": 1.9, "mean_absolute_difference_in_changes_between_members_as_percent_of_their_mean_size": 11.6}, "PBEsol against r²SCAN+rVV10": {"on_each_member's_sign": {"agree": 3, "disagree": 0}, "on_each_pair's_order": {"agree": 3, "disagree": 0}, "mean_difference": -0.2, "mean_absolute_difference_as_percent_of_the_mean_size": 0.4, "mean_absolute_difference_in_changes_between_members_as_percent_of_their_mean_size": 5.8}, "LDA against r²SCAN+rVV10": {"on_each_member's_sign": {"agree": 3, "disagree": 0}, "on_each_pair's_order": {"agree": 3, "disagree": 0}, "mean_difference": -0.433, "mean_absolute_difference_as_percent_of_the_mean_size": 1.4, "mean_absolute_difference_in_changes_between_members_as_percent_of_their_mean_size": 30.2}}}]}